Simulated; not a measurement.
{"formula": "Na2SrCeBr8", "space_group": "P2/m", "property": "electric field gradients and quadrupole couplings", "method": {"name": "r²SCAN+rVV10", "program": "dft", "known_error": "In our tests on 74 crystals, 83 quadrupole couplings of various elements lay typically 10% from the measured ones, and within 25% four times in five, though small ones can be far off."}, "notes": ["The gradients are for atoms at rest. Vzz is the tensor's principal value of largest size. A coupling is the size of eQVzz/h, for the isotope's tabulated quadrupole moment Q (Stone, IAEA, INDC(NDS)-0833, 2021). A site's number counts its element's sites in the structure's order.", "Spin–orbit coupling is left out, which can move the gradients at and beside Ce. In our tests it moved some heavy elements' by next to nothing, and Bi's in Bi₂Se₃ by over half.", "The remaining notes are on the crystal's structure and ground state.", "r²SCAN leaves the 4f electron of trivalent Ce at the Fermi level, which can make an insulator a metal. A partly filled 4f shell has several states in r²SCAN, and a calculation can end in one that is up to 0.1 eV per atom above the lowest."], "caution": "Some of these results are doubtful; see the notes after them.", "structure": {"cell": {"a": 6.575, "b": 8.861, "c": 6.92, "beta": 91.61}, "sites": [["Na", "2i", 0, 0.24, 0], ["Sr", "1g", 0.5, 0, 0.5], ["Ce", "1h", 0.5, 0.5, 0.5], ["Br", "2m", 0.2384, 0, 0.1526], ["Br", "2n", 0.2518, 0.5, 0.1688], ["Br", "4o", 0.2568, 0.273, 0.6531]], "relaxed_in": "r²SCAN+rVV10", "starting_structure": "a calculated one from the Alexandria database"}, "values": {"sites": {"Na": {"Vzz_1e21_V_per_m2": 0.53, "asymmetry": 0.21, "isotope": "23Na", "quadrupole_coupling_size_MHz": 1.34, "highest_NQR_line_MHz": 0.674}, "Sr": {"Vzz_1e21_V_per_m2": -8.06, "asymmetry": 0.46, "isotope": "87Sr", "quadrupole_coupling_size_MHz": 59.4, "highest_NQR_line_MHz": 9.74}, "Ce": {"Vzz_1e21_V_per_m2": null}, "Br1": {"Vzz_1e21_V_per_m2": -4.54, "asymmetry": 0.09, "Vzz_axis": "at 76° to its shortest bond (to Na)", "isotope": "79Br", "quadrupole_coupling_size_MHz": 33.9, "highest_NQR_line_MHz": 17.0}, "Br2": {"Vzz_1e21_V_per_m2": 10.9, "asymmetry": 0.37, "Vzz_axis": "towards a neighbouring Ce", "isotope": "79Br", "quadrupole_coupling_size_MHz": 81.5, "highest_NQR_line_MHz": 41.7}, "Br3": {"Vzz_1e21_V_per_m2": -9.54, "asymmetry": 0.82, "Vzz_axis": "at 88° to its shortest bond (to Ce)", "isotope": "79Br", "quadrupole_coupling_size_MHz": 71.2, "highest_NQR_line_MHz": 39.4}}}, "ground_state": {"method": "r²SCAN+rVV10", "program": "dft", "energy_above_hull_meV_per_atom": 54, "magnetic_order": "none"}, "notes_on_the_results": {"notes": ["In 10²¹ V/m², Vzz comes out as −3.39 (asymmetry 0.60) at Ce. That isn't given as a value, since the f shell may be partly filled, and this calculation can't be relied on for which of its orbitals are filled.", "By Löwdin's projections, Br1's p orbital along the axis of Vzz holds 1.90 electrons, and the two across it 1.86 each on average; Br2's p orbital along the axis of Vzz holds 1.71 electrons, and the two across it 1.85 each on average; Br3's p orbital along the axis of Vzz holds 1.84 electrons, and the two across it 1.75 each on average. These counts move charge from anions to cations, so they compare only between sites with like neighbours, and to about 0.03 electron. In our tests an imbalance of under 0.2 electron followed the gradient poorly.", "Where the asymmetry is near 1, Vzz's sign and axis say little.", "The remaining notes are on the crystal's structure and ground state.", "At its size, the gap in r²SCAN+rVV10 is typically 20 to 40% too narrow, by our tests, and can be under half the real one.", "Its Ce comes out tetravalent, with no moment, which is doubtful in a compound without N, O, F or Cl: in our tests Ce was trivalent in all 30 such compounds that had a gap and a measured structure, though most of their formulas ask for that. So the real crystal, if it exists, may have moments on Ce, and then a narrower gap or none, whatever the method's usual error."]}, "run_times": {"this_property": ["r²SCAN+rVV10 single point with electric field gradients (12 atoms, 96 k-points): 23 s on 16 vCPUs (Intel Xeon).", "r²SCAN+rVV10 single point (12 atoms, 96 k-points): 27 s on 16 vCPUs (Intel Xeon).", "Together these used 13 vCPU-minutes."]}}